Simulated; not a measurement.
{"formula": "KLi2SnF8", "space_group": "P-1", "property": "relaxed structure and formation energy", "method": {"name": "r²SCAN", "program": "dft", "known_error": "On oxides and halides in our tests, it missed measured formation enthalpies by 0.07 eV per atom and volumes by 1% on average. Its competing phases and elements may have used any of our builds. Put on one zero, their energies agreed within 0.13 meV per atom in nine of ten, but about one magnetic run in fifty ended in another state."}, "notes": ["The values with spin–orbit coupling rest on a further run, with no atom moved and the spins started along c. All the others leave it out.", "The hull is built from a list of measured and predicted phases of these elements, in the same method. Most of those were relaxed by a learned potential and then loosely by DFT, which in a few left the potential's cell as it was.", "A label such as F1 counts that element's sites, in the structure's order.", "The formation energy is relative to bcc K, bcc Li, grey Sn and F₂ molecules.", "Our list of phases has no other structure of this formula, so none was compared.", "Where the moments lie on non-metals, the gap in r²SCAN can be far narrower than a hybrid functional's.", "r²SCAN can choose the wrong magnetic order, or give one to a crystal that really has none."], "caution": "Some of these results are doubtful; see the notes after them.", "structure": {"cell": {"a": 4.688, "b": 4.688, "c": 7.558, "alpha": 92.34, "beta": 92.19, "gamma": 91.71}, "sites": [["K", "1a", 0, 0, 0], ["Li", "2i", 0.4765, 0.5065, 0.304], ["Sn", "1b", 0, 0, 0.5], ["F", "2i", 0.2169, 0.177, 0.3137], ["F", "2i", 0.2227, 0.2022, 0.6963], ["F", "2i", 0.2777, 0.6891, 0.5035], ["F", "2i", 0.33, 0.5513, 0.0625]], "relaxed_in": "r²SCAN", "before_relaxation": {"source": "a calculated one from the Alexandria database", "space_group": "P-1", "cell": {"a": 4.772, "b": 4.81, "c": 7.666, "alpha": 91.33, "beta": 92.35, "gamma": 91.48}, "sites": [["K", "1a", 0, 0, 0], ["Li", "2i", 0.478, 0.5093, 0.305], ["Sn", "1b", 0, 0, 0.5], ["F", "2i", 0.2125, 0.1818, 0.3129], ["F", "2i", 0.2213, 0.1975, 0.6957], ["F", "2i", 0.2791, 0.6922, 0.5041], ["F", "2i", 0.3339, 0.5596, 0.0628]]}}, "values": {"formation_energy_eV_per_atom": -2.725, "energy_above_hull_meV_per_atom": 50, "cohesive_energy_eV_per_atom": 3.92, "band_gap_eV": 2.39, "gap_is_direct": true, "least_direct_gap_eV": 2.39, "density_g_per_cm3": 3.24, "volume_Å3_per_atom": 13.82, "magnetic_order": "ferromagnetic", "kind_of_order_is_decided_in_this_method": false, "net_moment_μB_per_formula_unit": 1.0, "formation_energy_with_spin_orbit_eV_per_atom": -2.723, "band_gap_with_spin_orbit_eV": 2.38, "dimensions_of_bonding": 3, "is_polar": false, "nearest_neighbours_Å": {"Li–F": 1.93, "Sn–F": 1.96, "K–F": 2.64}, "neighbours": {"K": "8 F at 2.64 to 2.98 Å", "Li": "5 F at 1.93 to 2.08 Å [distorted LiF₅ square pyramid]", "Sn": "6 F (2 at 1.96, 2 at 1.97 and 2 at 1.98 Å) [SnF₆ octahedron, angles 86 to 94°]", "F1 and F2": "1 Li at 1.93 to 1.94 Å, 1 Sn at 1.96 to 1.97 Å and 1 K at 2.64 to 2.75 Å", "F3": "2 Li at 1.98 and 2.08 Å and 1 Sn at 1.98 Å", "F4": "1 Li at 1.95 Å and 2 K at 2.69 and 2.98 Å"}, "shortest_distances_of_other_pairs_Å": {"Li–Li": 2.97, "Li–Sn": 3.56, "K–Sn": 3.78, "K–Li": 3.84}, "lowest_mixture_of_other_formulas": [{"formula": "Li2SnF6", "space_group": "P-31m", "share_of_atoms": 0.375, "formation_energy_eV_per_atom": -2.991, "structure_is_from": "the Materials Project"}, {"formula": "K2SnF6", "space_group": "P-3m1", "share_of_atoms": 0.375, "formation_energy_eV_per_atom": -2.989, "structure_is_from": "the Materials Project"}, {"formula": "LiF", "space_group": "Fm-3m", "share_of_atoms": 0.167, "formation_energy_eV_per_atom": -3.171, "structure_is_from": "the Materials Project"}, {"formula": "F2", "space_group": "C2/c", "share_of_atoms": 0.083, "formation_energy_eV_per_atom": -0.048, "structure_is_from": "the Materials Project"}], "energy_above_that_mixture_meV_per_atom": 50}, "notes_on_the_results": {"notes": ["DFT reaches this structure both by itself and after a learned potential has taken the relaxation's first steps. No distortion of lower symmetry was looked for, except any that an order of spins or orbitals brings, so the crystal may be unstable against one.", "The lowest orders that were compared lie within 1 meV per magnetic atom of each other, so in this method the crystal would order only below about 10 K, if at all, unless other pairs of spins couple more strongly.", "Through its 5 F, Li shares an edge with 1 Li, and corners with 4 Sn. Through its 6 F, Sn shares corners with 8 Li. That count leaves out K.", "The magnetic order is undecided, since the lowest states are too close to rank with confidence.", "The gap depends on the order: in r²SCAN and on the same k-points, another state, with opposed spins and no net moment, has a gap that is 0.05 eV wider.", "The band gap is direct, at the zone-boundary point k = (0.5, 0, 0). Both edges of the gap belong to the minority spin. The valence bands are as high at the zone-boundary point k = (0.5, 0, −0.5), to within 0.01 eV. Here k is in the reciprocal axes of the conventional cell."]}, "run_times": {"relaxation_and_ground_state": ["The learned potential PET-MAD, first guess at the structure, which DFT may not use (12 atoms): 10 s on 4 vCPUs (AMD EPYC).", "r²SCAN single point, 10 runs: from 9 s (12 atoms, 36 k-points, light settings) to 29 s (24 atoms, 18 k-points, spin-polarised, light settings) on 4 vCPUs (Intel Xeon), summing to 3.1 min.", "r²SCAN single point, 14 runs (spin-polarised): from 3 s (24 atoms, 24 k-points, light settings) to 27 s (24 atoms, 112 k-points) on 16 vCPUs, summing to 2.0 min.", "r²SCAN relaxation, 3 runs (12 atoms, spin-polarised): from 4 s (60 k-points, 2 steps) to 18 s (60 k-points, 9 steps) on 16 vCPUs, summing to 27 s.", "r²SCAN single point (12 atoms, 36 k-points, spin-polarised, light settings): 86 s on 4 vCPUs (Intel Xeon).", "r²SCAN single point with band energies, 3 runs (12 atoms, 224 k-points, spin-polarised): from 16 s (bands at 30 k-points) to 21 s (bands at 210 k-points) on 16 vCPUs (Intel Xeon), summing to 54 s.", "r²SCAN single point with band energies (12 atoms, 36 k-points, bands at 16 k-points, spin-polarised): 22 s on 4 vCPUs (Intel Xeon).", "r²SCAN+SOC single point with band energies (12 atoms, 36 k-points, bands at 16 k-points): 30 s on 16 vCPUs (Intel Xeon).", "Together these used 81 vCPU-minutes."]}}